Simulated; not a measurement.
{"formula": "Sc3GaO6", "space_group": "R-3", "property": "point defect", "of": {"defect": "F on O's site", "site": ["O", "18f", 0.0253, 0.2077, 0.4006]}, "method": {"name": "r²SCAN supercell at one k-point, searched from several starting structures in PBEsol, corrected for its size, and set against HSE06's band edges", "program": "VASP 6.6.1, with our DFT code for the band edges and the permittivity, and pydefect 0.10.1 for the correction", "known_error": "Twenty donors' levels were 0.15 eV from measured ones on average, but the seven deeper than 0.1 eV were 0.4 off and the worst 1.4; formation energies were 0.5 eV off for Schottky and Frenkel pairs, nearly all in halides, and a like calculation of neutral oxygen vacancies was 0.8 eV off."}, "notes": ["The remaining notes are on the crystal's structure and ground state.", "The gap in r²SCAN is typically 20 to 30% too narrow, by our tests."], "caution": "Some of these results are doubtful; see the notes after them.", "structure": {"cell": {"a": 8.773, "c": 10.228}, "sites": [["Sc", "18f", 0.0421, 0.2673, 0.2057], ["Ga", "3a", 0, 0, 0], ["Ga", "3b", 0, 0, 0.5], ["O", "18f", 0.0253, 0.2077, 0.4006], ["O", "18f", 0.0272, 0.1867, 0.8791]], "relaxed_in": "r²SCAN", "starting_structure": "a calculated one from the Alexandria database"}, "values": {"host_band_gap_eV": 6.26, "stable_charges": null, "transition_levels": [{"charges": "+1/-1", "above_valence_band_eV": null, "below_conduction_band_eV": null}], "formation_energy_with_fermi_level_at_valence_band_top_eV": {"+1": -2.97, "-1": null}, "formation_energy_with_fermi_level_in_mid_gap_eV": 0.16, "growth_for_these_energies": {"favours_the_defect": "most", "chemical_potentials_from_elements_at_0_K_eV": {"F": -4.27, "O": -3.36}, "in_equilibrium_with": ["the phases into which the crystal would decompose, in its place", "solid Sc₂O₃ from the Materials Project", "solid GaO from our own calculations", "solid ScOF from the Materials Project"]}}, "ground_state": {"method": "r²SCAN", "program": "our DFT code", "energy_above_hull_meV_per_atom": 11, "magnetic_order": "none"}, "notes_on_the_results": {"notes": ["Charges from +1 to −3 were calculated, in a supercell of 80 atoms whose images lie 10.2 Å apart. There, at one mean-value k-point, away from Γ, VASP relaxed 20 defect structures with PBEsol, and then, with r²SCAN, the best at each charge that the defect held. A relaxation stops, often at its first step in the second functional, once it is predicted to gain under 4 meV more in the first or 8 meV in the second, and that gain is counted. One that runs out of steps may have up to 50 meV left. The size correction (after Kumagai and Oba) uses a static permittivity of 12.9 to 14.4 by axis. Of two sites it is on the one that is lowest at a charge of +1, by 0.06 eV in PBEsol. Its other charges were started only there, and on another site its levels may differ.", "Aligned by the mean electrostatic potential, HSE06's valence-band top lies 0.72 eV below r²SCAN's, and its conduction-band bottom 0.58 eV above r²SCAN's, whose gap is 4.96 eV with the supercell's settings. Unless it is said below, a deep level stays put while those edges move, so its depth changes by that edge's shift.", "At a charge of +1, it has 3 Sc at 2.13 to 2.32 Å and 1 Ga at 2.19 Å, where O had 1 Ga at 2.00 Å and 3 Sc at 2.05 to 2.18 Å. At a charge of −2, with one unpaired electron and 68% of the atoms' spin on three Sc and one Ga, it has 3 Sc at 2.01 to 2.26 Å and 2 O at 2.33 to 2.44 Å, where O had 1 Ga at 2.00 Å and 3 Sc at 2.05 to 2.18 Å (of which 1 Ga is now 2.84 Å away), and lies 1.4 Å off the site, and one Ga atom has moved 0.8 Å towards the defect's site. At a charge of −3, it has 3 Sc at 2.06 to 2.25 Å and 3 O at 2.35 to 2.45 Å, where O had 1 Ga at 2.00 Å and 3 Sc at 2.05 to 2.18 Å (of which 1 Ga is now 2.82 Å away), and lies 1.4 Å off the site, and one Ga atom has moved 1.0 Å off its site.", "At a charge of −1 it or the atoms near it can rearrange, but the best such structure that was found misses being stable by 0.12 eV where it comes nearest: it has 3 Sc at 2.11 to 2.33 Å, 2 O at 2.34 Å and 1 Ga at 2.49 Å, where O had 1 Ga at 2.00 Å and 3 Sc at 2.05 to 2.18 Å (of which 1 Sc is now 3.60 Å away), and lies 1.4 Å off the site.", "These energies put the crystal 11 meV per atom above its competing phases of other formulas, which is within the functional's error, so it is taken as level with them, which narrows the chemical potentials' range or fixes them.", "The following capture's numbers are only for information, and aren't settled, since the energy of one of its two charges isn't. At a charge of −2 the defect can capture a hole from the valence-band top, which frees 5.27 eV. The atoms then rearrange, by 9.7 amu^½ Å in mass-weighted distance, and give 0.36 eV to phonons, so the emission peaks at 4.91 eV. Of that relaxation, 0.30 eV is the correction for the cell's size, mostly for the ions' polarisation beyond it. The motion and its forces are only those within the cell. An atom moves by 1.5 Å or more, so that distance is too long if a like site lies nearer. They relax too little within the cell for the phonons' energy to be told from noise, but by a classical estimate the band is 0.32 eV wide at half its height at 300 K. As it came, that energy is 157 meV, for a Huang–Rhys factor of 2.3, which is only for information. The two states' parabolas cross 16.7 eV up, which is the classical barrier to capture without light. Any error in HSE06's gap passes into these energies. This capture is at the level (−1/−2), 5.27 eV above the valence-band top and 0.99 eV below the conduction-band bottom. That isn't among the levels above, since the state at a charge of −1 misses being stable by 0.12 eV where it comes nearest. In that state, it has 3 Sc at 2.11 to 2.33 Å, 2 O at 2.34 Å and 1 Ga at 2.49 Å, where O had 1 Ga at 2.00 Å and 3 Sc at 2.05 to 2.18 Å (of which 1 Sc is now 3.60 Å away), and lies 1.4 Å off the site.", "The closed shell at a charge of −1 came out unstable beside a stable open one, from whose structure it wasn't started. So a lower form or spin of it may have been missed, and its energy and levels aren't settled. A charge more negative than −1 would be unusual for this defect, and isn't counted. Its last electrons may be trapped on the host's atoms beside it. Whether a charge more negative than −1 is stable isn't known, since that turns on an energy that this method can't give.", "These numbers aren't settled, and are only for information. The charges that came out stable are +1, −2 and −3. With the Fermi level at the valence-band top, the formation energy came out at 7.92 eV at a charge of −1, 13.19 eV at −2 and 18.90 eV at −3. Counted from the valence-band top, the runs put the level (+1/−2) at 5.39 eV and the level (−2/−3) at 5.71 eV.", "With the Fermi level at the valence-band top, the formation energy is 2.58 eV at a charge of 0. By these runs that charge is never stable.", "F₂ and O₂ are taken as no richer than at 1000 K and 1 bar, and all else is at 0 K. With the Fermi level less than 2.97 eV above the valence-band top its energy is below zero, so it would form until it had pushed the Fermi level back.", "Only the nearest neighbours are listed, so longer bonds may be left out. HSE06 often makes so wide a gap too narrow, by a few tenths of an eV or, in the widest, by over 2 eV, so levels may lie further from one edge or both than is given, and one just inside the true gap may be missed. The edges' error also passes into the formation energies of charged states, and of those with a shallow or localised carrier.", "The remaining notes are on the crystal's structure and ground state.", "Learned potentials relaxed some other structures of this formula and put them higher, and DFT didn't calculate them, so one may still be lower."]}, "run_times": {"this_property": ["Our DFT code, r²SCAN single point (20 atoms, 54 k-points): 9 s on 4 vCPUs (Intel Xeon Platinum 8259CL).", "Our DFT code, HSE06 single point with band energies (20 atoms, 3×3×3 k-mesh, bands at 4 k-points): 95 s on 16 vCPUs (Intel Xeon).", "Our DFT code, r²SCAN single point with band energies (20 atoms, 81 k-points, bands at 4 k-points): 8 s on 4 vCPUs (Intel Xeon 6975P-C).", "Our DFT code, r²SCAN DFPT Γ-point phonons, permittivity and Born charges with their ground state (20 atoms, 54 k-points, further k-points of its own for the field's response): 75 s on 4 vCPUs (AMD EPYC 9R45).", "pydefect, finite-size charge corrections, 30 runs: 2 to 4 s each on 4 vCPUs, summing to 79 s.", "Its runs, timed or not, include those on the perfect crystal, and any on an element, but not those behind its hull of competing phases."]}}